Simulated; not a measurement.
{"material": "amorphous Sn₇₀Si₁₆Zn₁₄ oxide", "nominal_atomic_percent": {"O": 65.03, "Si": 5.59, "Sn": 24.48, "Zn": 4.9}, "how_its_cells_were_made": "The learned potential PET-MAD-S 1.6 cooled 6 melts of about 101 atoms (starting temperature 3200 to 3700 K) at 69 to 81 K/ps, with its pressure corrected to DFT's, to 45% of their starting temperature, and then to 300 K in a few ps. VASP, in r²SCAN+rVV10 without spin, then relaxed each glass's atoms and volume at 0 K. Springs kept the hot anions from pairing. So fast a quench leaves more disorder than a real glass has, and the composition may really crystallise or unmix.", "cell": "Number 5 of 6. One cell's values scatter about the glass's.", "atoms_in_the_cell": {"O": 65, "Si": 5, "Sn": 25, "Zn": 5}, "structure": {"method": "A learned potential's quench, last relaxed in r²SCAN+rVV10 by our DFT code.", "cubic_cell_side_angstrom": 10.808, "positions_angstrom": {"O": [[7.48, 5.72, 1.09], [10.5, 9.87, 1.06], [1.04, 10.13, 4.81], [5.94, 6.26, 5.79], [8.44, 3.08, 5.51], [10.45, 0.69, 8.01], [1.43, 7.7, 0.89], [10.8, 8.97, 7.2], [10.7, 8.13, 3.26], [1.55, 0.89, 0.42], [6.94, 1.91, 8.92], [10.12, 6.27, 1.47], [3.75, 5.83, 0.96], [3.76, 8.99, 0.42], [4.48, 0.29, 2.87], [2.84, 4.15, 3.65], [5.38, 3.42, 5.16], [6.26, 4.25, 7.46], [8.29, 7.76, 4.29], [4.32, 1.02, 10.52], [1.18, 9.36, 9.43], [6.57, 10.35, 0.05], [2.99, 1.6, 4.48], [6.2, 9.16, 5.68], [9.16, 9.68, 9.4], [0.86, 3.41, 2.07], [1.37, 5.18, 10.39], [3.91, 3.27, 8.91], [7.73, 6.07, 9.1], [6.46, 3.78, 10.65], [4.73, 1.21, 7.07], [5.65, 3.02, 2.24], [4.75, 6.03, 9.29], [8.57, 10.48, 2.55], [7.58, 5.08, 3.56], [4.21, 10.05, 8.55], [6.61, 1.01, 4.55], [1.58, 6.21, 2.92], [0.78, 6.98, 5.75], [5.42, 6.57, 2.9], [8.96, 5.52, 6.25], [0.32, 2.0, 5.72], [9.0, 2.92, 1.85], [9.29, 10.2, 5.02], [0.45, 4.5, 7.93], [3.33, 4.74, 6.61], [5.65, 8.0, 7.93], [3.24, 3.29, 0.58], [9.59, 4.55, 10.16], [7.04, 10.32, 7.94], [8.15, 8.07, 0.88], [3.65, 8.56, 3.57], [3.12, 9.99, 6.18], [1.8, 10.05, 2.48], [10.39, 7.37, 9.36], [0.57, 4.34, 4.97], [6.37, 8.86, 3.04], [0.63, 2.76, 9.99], [9.08, 1.11, 10.71], [2.32, 1.05, 8.08], [8.29, 8.2, 7.06], [2.83, 7.42, 8.24], [9.04, 2.98, 8.15], [0.09, 1.28, 2.97], [3.47, 7.09, 5.63]], "Si": [[0.47, 7.16, 2.12], [6.83, 8.84, 7.2], [10.52, 8.93, 8.86], [3.49, 0.16, 7.42], [0.27, 4.29, 9.53]], "Sn": [[10.57, 10.1, 3.12], [2.61, 1.96, 9.91], [7.37, 3.88, 1.88], [9.58, 7.37, 5.79], [5.08, 1.98, 3.78], [2.27, 4.71, 1.66], [7.43, 10.11, 4.18], [10.08, 3.72, 6.46], [2.95, 10.36, 4.05], [7.62, 4.12, 9.0], [1.26, 2.66, 3.98], [7.17, 4.61, 5.47], [5.71, 0.42, 9.23], [4.6, 4.48, 10.47], [5.19, 7.73, 4.52], [4.57, 3.19, 6.99], [2.13, 5.62, 4.95], [8.52, 10.01, 0.58], [1.7, 9.7, 0.53], [8.95, 6.48, 10.61], [10.73, 0.1, 6.21], [8.7, 1.0, 8.73], [10.57, 2.02, 1.03], [4.49, 6.35, 7.34], [7.43, 7.04, 2.6]], "Zn": [[4.92, 10.5, 1.15], [1.97, 8.29, 6.67], [1.58, 6.96, 9.69], [3.99, 7.57, 1.82], [4.24, 8.24, 9.45]]}}, "density": {"method": "The volume that VASP's r²SCAN+rVV10 gave after the learned potential's quench.", "known_error": "It was 4% from the measured density (root mean square) in 45 oxide glasses and dense films.", "g_per_cm3": 5.89}, "thermal_conductivity": {"method": "Calculated by the harmonic theory of Allen and Feldman, in r²SCAN+rVV10 without spin, by our plane-wave PAW DFT code. That relaxed the cell's atoms again at its volume, to 0.003 eV/Å, and found its force constants by perturbation theory, at 500 eV and Γ. They were interpolated to 4×4×4 wavevectors, with the long-ranged forces of the Born charges. A mode's diffusivity sums its couplings to the others by the heat flux, and we gave that sum's delta function a Gaussian's standard deviation of 1.1 meV, which is four spacings of the lower half of the modes. The modes have Bose–Einstein statistics, and the structure is frozen at every temperature. Anharmonicity, the long free paths of sound waves, any electrons' heat and a film's interfaces are left out.", "known_error": "It usually reads low, and it failed its check on films. For about 55 bulk oxide glasses at room temperature, it gave a median 0.8 of the measured value, and 0.65 to 1.1 for eight in ten. About a quarter of those were measured as diffusivities, which we multiplied by our own heat capacities. For 19 oxide and nitride films the median was 0.8 too, but that range was 0.5 to 1.6, and it predicted the changes between one laboratory's films no better than assuming none. In–Zn and In–Ga–Zn oxides read 0.45 to 0.75, and no oxide of Hf or Zr could be checked. Other temperatures are nearly unchecked, and the cold values can be much lower still, as Si₃N₄'s was at 100 K.", "at_300_k_w_per_m_k": 0.712, "along_x_y_and_z_at_300_k_w_per_m_k": [0.694, 0.711, 0.731], "by_temperature_w_per_m_k": {"100 K": 0.396, "150 K": 0.525, "200 K": 0.611, "250 K": 0.67, "300 K": 0.712, "400 K": 0.764, "500 K": 0.793, "600 K": 0.81}}, "dielectric_response": {"method": "Perturbation theory in r²SCAN+rVV10 by our DFT code, on a shifted 2×2×2 mesh, with the ions' part from the harmonic modes at Γ. One soft mode can dominate that part in a cell.", "known_error": "These weren't themselves checked against measurements. In 356 oxide cells both constants were a median 2% above those of a method in VASP, whose static constant erred by about 25% against measured oxides. That one was 1.6 to 1.8 times too high for five of nine films with much La or Zr, and only 0.4 to 0.6 of the four highest measured constants, those of Nb₂O₅, SrTa₂O₆, LaLuO₃ and a bismuth borate.", "electronic_dielectric_constant": 3.97, "static_dielectric_constant": 12.3, "mean_born_charges_e": {"O": -2.0, "Si": 3.39, "Sn": 4.06, "Zn": 2.28}}, "run_times": ["r²SCAN+rVV10 relaxation, perturbation theory with a field and Allen–Feldman sums in our DFT code (100 atoms): 690 s on 16 vCPUs (AMD EPYC)."]}